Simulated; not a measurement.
{"formula": "Cs4RbK3Cl8", "space_group": "R-3m", "property": "electric field gradients and quadrupole couplings", "method": {"name": "r²SCAN+rVV10", "program": "dft", "known_error": "In our tests on 74 crystals, 83 quadrupole couplings of various elements lay typically 10% from the measured ones, and within 25% four times in five, though small ones can be far off."}, "notes": ["The gradients are for atoms at rest. Vzz is the tensor's principal value of largest size. A coupling is the size of eQVzz/h, for the isotope's tabulated quadrupole moment Q (Stone, IAEA, INDC(NDS)-0833, 2021). A site's number counts its element's sites in the structure's order.", "The remaining notes are on the crystal's structure and ground state.", "The gap of a halide in r²SCAN+rVV10 is typically 25 to 35% too narrow, by our tests."], "values": {"sites": {"Cs1": {"Vzz_1e21_V_per_m2": -6.05, "asymmetry": 0.0, "isotope": "133Cs", "quadrupole_coupling_size_MHz": 0.502, "highest_NQR_line_MHz": 0.107}, "Cs2": {"Vzz_1e21_V_per_m2": -4.95, "asymmetry": 0.26, "isotope": "133Cs", "quadrupole_coupling_size_MHz": 0.41, "highest_NQR_line_MHz": 0.087}, "Rb": {"Vzz_1e21_V_per_m2": 2.1, "asymmetry": 0.0, "isotope": "87Rb", "quadrupole_coupling_size_MHz": 6.76, "highest_NQR_line_MHz": 3.38}, "K": {"Vzz_1e21_V_per_m2": 0.63, "asymmetry": 0.38, "isotope": "39K", "quadrupole_coupling_size_MHz": 0.92, "highest_NQR_line_MHz": 0.471}, "Cl1": {"Vzz_1e21_V_per_m2": -0.127, "asymmetry": 0.0, "Vzz_axis": "along c", "isotope": "35Cl", "quadrupole_coupling_size_MHz": 0.251, "highest_NQR_line_MHz": 0.126}, "Cl2": {"Vzz_1e21_V_per_m2": -0.68, "asymmetry": 0.19, "Vzz_axis": "along its bonds to Cs and Rb", "isotope": "35Cl", "quadrupole_coupling_size_MHz": 1.33, "highest_NQR_line_MHz": 0.671}}}, "structure": {"cell": {"a": 9.284, "c": 23.255}, "sites": [["Cs", "3a", 0, 0, 0], ["Cs", "9e", 0.5, 0, 0], ["Rb", "3b", 0, 0, 0.5], ["K", "9d", 0.5, 0, 0.5], ["Cl", "6c", 0, 0, 0.2405], ["Cl", "18h", 0.1636, 0.8364, 0.0918]], "relaxed_in": "r²SCAN+rVV10", "starting_structure": "a calculated one from the Alexandria database"}, "ground_state": {"method": "r²SCAN+rVV10", "program": "dft", "energy_above_hull_meV_per_atom": 31, "magnetic_order": "none"}, "notes_on_the_results": {"notes": ["By Löwdin's projections, Cl1's p orbital along the axis of Vzz holds 1.88 electrons, and the two across it 1.88 each on average; Cl2's p orbital along the axis of Vzz holds 1.88 electrons, and the two across it 1.88 each on average. These counts move charge from anions to cations, so they compare only between sites with like neighbours, and to about 0.03 electron. In our tests an imbalance of under 0.2 electron followed the gradient poorly."]}, "run_times": {"this_property": ["r²SCAN+rVV10 single point with electric field gradients (16 atoms, 4×4×4 k-mesh): 30 s on 4 vCPUs (Intel Xeon).", "r²SCAN+rVV10 single point (16 atoms, 4×4×4 k-mesh): 48 s on 4 vCPUs (Intel Xeon).", "Together these used 5.2 vCPU-minutes."]}}